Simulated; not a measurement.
{"formula": "Y3CuSi3", "space_group": "C2/m", "property": "magnetic moments under pressure", "method": {"name": "r²SCAN, from cells of slightly less and more volume with the shape and atoms relaxed, at 0 K", "program": "dft", "known_error": "In our tests of r²SCAN on three strongly magnetic metals, the net moment's fall with pressure was within 12% of the measured one in two of them, but three times too small in YFe₂, and in 29 crystals whose d ln m/d ln V was 1 or more, another meta-GGA found no magnetic order in half, and typically differed by a factor of two in the rest."}, "caution": "The crystal's structure or ground state is in some doubt; see the notes after the results.", "values": {"log_moment_slope_with_log_volume": 0.04, "hydrostatic_bulk_modulus_GPa": 95.8}, "structure": {"cell": {"a": 10.428, "b": 4.223, "c": 13.632, "beta": 110.77}, "sites": [["Y", "4i", 0.034, 0, 0.3802], ["Y", "4i", 0.1034, 0, 0.9228], ["Y", "4i", 0.247, 0, 0.2242], ["Cu", "4i", 0.2532, 0, 0.6004], ["Si", "4i", 0.3694, 0, 0.456], ["Si", "4i", 0.3892, 0, 0.9246], ["Si", "4i", 0.4565, 0, 0.7675]], "relaxed_in": "r²SCAN", "starting_structure": "a calculated one from the Alexandria database"}, "ground_state": {"method": "r²SCAN", "program": "dft", "energy_above_hull_meV_per_atom": 31, "magnetic_order": "antiferromagnetic"}, "notes_on_the_results": {"notes": ["With 2% less and more volume (steps of 0.02 in ln V), and the shape and atoms relaxed, in the same magnetic order, the pressure changes by +2.00 and −1.84 GPa, which is a bulk modulus of 95.8 GPa. Each 1% of volume changes a by 0.36%, b by 0.31% and c by 0.34%, and the angles too.", "The integral of the spin density's size, which is 0.11 μB per atom, changes by −0.01% when squeezed and by +0.14% when stretched, so d ln m/d ln V is 0.04.", "The remaining notes are on the crystal's structure and ground state.", "Only some starts reach its moments, and DFT often gives such a metal moments that the real one lacks, so this one's may not be real."]}, "run_times": {"this_property": ["r²SCAN relaxation in a fixed cell, 7 runs (14 atoms, 400 k-points, spin-polarised): from 75 s (1 step) to 2.9 min (4 steps) on 16 vCPUs (AMD EPYC), summing to 16 min."]}}